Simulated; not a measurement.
{"material": "amorphous Ge₆₈Ti₁₅Zr₁₂Ta₅ oxide", "family": "optical oxide films and glasses", "design": {"base": "Ge", "second": "Zr", "second_percent": 12, "third": "Ti", "third_percent": 15, "fourth": "Ta", "fourth_percent": 5}, "nominal_atomic_percent": {"Ge": 22.48, "O": 66.94, "Ta": 1.65, "Ti": 4.96, "Zr": 3.97}, "method": "One cell of this glass, which learned potentials quenched from the melt and DFT then relaxed. One cell's values scatter about the glass's. Springs kept the hot anions from pairing. So fast a quench leaves more disorder than a real glass has, and the composition may really crystallise or unmix. VASP then calculated the cells in r²SCAN+rVV10 at one k-point, without spin. A cell counts as relaxed if no force is over 0.15 eV/Å. A learned potential proposes how the ions follow a strain or a field, and directions in which it slides are pinned. That can leave one cell's modulus a fifth too high. The moduli are Voigt's averages, an upper bound. Neighbours are counted within 1.32 times the cation's usual distance to its three nearest anions, and their means are over the cations. The mean bond length averages each kind of bond's median. The formation energy is from the elements' crystals and molecules, whose runs had their own cutoff and k-meshes, with no correction. The electrons' responses are plain r²SCAN's. The spectrum is of independent electrons on a finer mesh, with the empty bands raised by HSE06's shift. Tauc's line is fitted where α is 30,000 to 200,000 per cm, and no gap is given where it ends well below the cells' lowest transitions. The index is at 633 nm, from ε∞ in a finite field, with that spectrum's dispersion.", "check_against_measurements": {"summary": "Against measurements on dense films and bulk glasses of oxides and oxynitrides, this method's mean error, and its root-mean-square error in a change, were: density 1% low and 5% (45 cases); Young's modulus 18% low and 21% (29 cases); index 1% high and 3% (34 cases); dielectric constant κ 3% low and 37% (76 cases); Tauc gap 13% low and 23% (31 cases, and 1 with no value). Over amorphous materials of all sorts, they were 1% high and 2% for 50 bond lengths, and 1% high and 13% for 53 coordination numbers. No formation energy or thermal conductivity was compared.", "properties": {"density": {"bar": "met", "least_change_taken_as_resolved": "12%"}, "Young's modulus": {"bar": "missed, with an error in a change of 21% (23% among films), against a bar of 11% and 64% for predicting no change", "least_change_taken_as_resolved": "26%"}, "refractive index": {"bar": "missed, with an error in a change of 4.1% among films, against a bar of 3.5% and 19% for predicting no change", "least_change_taken_as_resolved": "7%"}, "dielectric constant κ": {"bar": "missed, with an error in a change of 37% (45% among films), against a bar of 15% and 90% for predicting no change", "least_change_taken_as_resolved": "57%"}, "Tauc gap": {"bar": "missed, with an error in a change of 23%, against a bar of 9% and 39% for predicting no change", "least_change_taken_as_resolved": "26%"}, "mean bond length": {"bar": "missed, with an error in a change of 2.7% among films, against a bar of 2% and 22% for predicting no change", "least_change_taken_as_resolved": "4%"}, "mean coordination number": {"bar": "missed, with an error in a change of 13% (15% among films), against a bar of 10% and 69% for predicting no change", "least_change_taken_as_resolved": "17%"}}}, "atoms_in_the_cell": {"Ge": 22, "O": 67, "Ta": 2, "Ti": 5, "Zr": 4}, "density_g_per_cm3": 3.986, "youngs_modulus_gpa": 50.358, "mean_coordination": 4.424, "mean_bond_length_angstrom": 1.833, "formation_energy_ev_per_atom": -2.261, "static_dielectric_constant": 8.547, "refractive_index": 1.782, "tauc_gap_ev": 4.928, "bulk_modulus_gpa": 43.906, "shear_modulus_gpa": 19.237, "electronic_dielectric_constant": 3.087, "hse06_gap_between_levels_at_gamma_ev": 4.77, "failures": [], "structure_from_the_learned_potential": {"cubic_cell_side_angstrom": 11.487, "positions_angstrom": {"Ge": [[2.615, 3.354, 2.763], [10.894, 5.846, 3.796], [5.363, 3.933, 1.459], [7.869, 9.147, 1.765], [8.123, 6.252, 2.67], [3.219, 5.436, 7.473], [5.187, 9.506, 7.916], [7.331, 2.135, 5.866], [11.12, 9.735, 1.807], [8.372, 9.211, 7.103], [3.785, 6.181, 2.928], [10.201, 0.968, 2.656], [2.172, 6.688, 10.184], [0.571, 4.682, 0.932], [2.64, 8.639, 1.047], [7.139, 11.476, 3.401], [6.041, 6.865, 7.65], [8.571, 7.215, 9.331], [4.793, 2.651, 10.283], [11.079, 0.252, 8.61], [0.807, 9.098, 8.509], [2.715, 10.971, 6.845]], "O": [[0.207, 8.696, 6.864], [6.035, 3.313, 5.524], [3.437, 2.684, 9.262], [4.321, 3.0, 2.556], [8.238, 10.436, 8.323], [6.299, 2.864, 9.477], [2.46, 1.219, 6.872], [9.147, 7.791, 7.755], [8.289, 8.609, 10.321], [10.747, 4.349, 4.643], [10.682, 4.048, 0.097], [11.202, 0.005, 6.856], [5.724, 0.384, 2.482], [9.171, 9.676, 5.671], [2.307, 6.722, 6.737], [6.983, 3.285, 1.446], [1.53, 5.821, 0.033], [4.605, 3.979, 11.393], [4.44, 10.608, 6.797], [9.721, 6.064, 9.876], [7.36, 1.556, 7.482], [8.681, 3.269, 10.64], [11.116, 10.084, 9.301], [3.142, 5.627, 9.222], [7.066, 0.651, 4.985], [8.579, 0.341, 2.481], [1.566, 3.294, 1.361], [4.593, 7.86, 8.052], [8.78, 5.258, 1.429], [7.069, 6.313, 6.255], [10.867, 5.517, 7.015], [10.887, 0.622, 4.272], [0.115, 2.682, 6.683], [0.957, 7.471, 9.128], [9.714, 1.128, 9.112], [1.737, 10.769, 5.378], [6.62, 8.756, 7.033], [5.065, 5.635, 1.87], [0.021, 5.756, 2.189], [5.693, 10.111, 9.467], [11.16, 11.484, 1.542], [9.917, 2.607, 2.191], [2.322, 9.944, 8.231], [6.97, 6.487, 9.061], [4.72, 1.166, 11.199], [0.913, 8.946, 0.917], [4.969, 5.457, 7.118], [7.097, 5.256, 3.705], [9.555, 9.11, 1.309], [3.57, 10.092, 1.126], [0.407, 4.046, 9.222], [8.787, 2.999, 5.549], [9.24, 3.594, 8.199], [9.399, 6.792, 3.716], [7.543, 0.578, 10.355], [7.261, 7.514, 1.864], [6.902, 10.004, 0.542], [0.984, 1.077, 9.16], [7.292, 9.722, 3.337], [2.537, 3.984, 6.908], [0.388, 6.915, 4.778], [2.494, 5.049, 3.222], [1.956, 2.295, 3.953], [4.568, 6.15, 4.518], [3.116, 7.709, 2.467], [11.292, 9.428, 3.497], [3.088, 7.952, 10.977]], "Ta": [[8.025, 2.065, 9.194], [6.022, 5.172, 5.211]], "Ti": [[0.518, 6.809, 6.55], [8.818, 3.531, 1.001], [7.487, 10.272, 9.98], [10.221, 3.849, 6.39], [10.193, 4.314, 9.693]], "Zr": [[5.181, 11.131, 0.765], [0.994, 1.419, 5.392], [1.731, 2.761, 8.383], [11.095, 10.06, 5.326]]}}, "structure_relaxed_by_dft": {"cubic_cell_side_angstrom": 11.484, "positions_angstrom": {"Ge": [[2.617, 3.348, 2.764], [10.898, 5.831, 3.798], [5.366, 3.94, 1.461], [7.873, 9.138, 1.745], [8.114, 6.241, 2.668], [3.211, 5.43, 7.459], [5.181, 9.489, 7.917], [7.332, 2.13, 5.856], [11.122, 9.724, 1.79], [8.383, 9.21, 7.111], [3.781, 6.185, 2.943], [10.202, 0.962, 2.65], [2.18, 6.675, 10.181], [0.572, 4.676, 0.932], [2.652, 8.638, 1.04], [7.143, 11.461, 3.392], [6.052, 6.849, 7.648], [8.57, 7.221, 9.35], [4.791, 2.68, 10.271], [11.067, 0.258, 8.607], [0.805, 9.094, 8.513], [2.715, 10.971, 6.829]], "O": [[0.208, 8.697, 6.862], [6.022, 3.285, 5.513], [3.438, 2.722, 9.244], [4.326, 2.992, 2.551], [8.238, 10.451, 8.319], [6.295, 2.875, 9.451], [2.442, 1.222, 6.874], [9.162, 7.79, 7.774], [8.27, 8.618, 10.331], [10.783, 4.328, 4.65], [10.682, 4.023, 0.1], [11.189, 0.018, 6.852], [5.729, 0.392, 2.475], [9.173, 9.658, 5.664], [2.306, 6.728, 6.729], [6.99, 3.284, 1.453], [1.529, 5.822, 0.041], [4.626, 4.014, 11.379], [4.442, 10.597, 6.787], [9.718, 6.067, 9.908], [7.38, 1.556, 7.475], [8.671, 3.276, 10.643], [11.104, 10.082, 9.297], [3.138, 5.606, 9.213], [7.104, 0.631, 4.987], [8.576, 0.348, 2.458], [1.575, 3.288, 1.352], [4.595, 7.839, 8.064], [8.798, 5.25, 1.43], [7.085, 6.281, 6.256], [10.852, 5.524, 7.013], [10.878, 0.612, 4.274], [0.092, 2.684, 6.711], [0.955, 7.467, 9.134], [9.705, 1.121, 9.148], [1.72, 10.774, 5.369], [6.628, 8.739, 7.046], [5.065, 5.641, 1.883], [0.022, 5.752, 2.188], [5.695, 10.115, 9.463], [11.163, 11.479, 1.532], [9.926, 2.614, 2.203], [2.318, 9.947, 8.223], [6.982, 6.469, 9.067], [4.703, 1.204, 11.192], [0.923, 8.943, 0.898], [4.968, 5.438, 7.122], [7.084, 5.241, 3.698], [9.56, 9.093, 1.288], [3.587, 10.092, 1.121], [0.411, 4.087, 9.227], [8.776, 3.024, 5.539], [9.235, 3.594, 8.211], [9.387, 6.759, 3.735], [7.515, 0.594, 10.376], [7.263, 7.5, 1.839], [6.903, 10.019, 0.54], [0.97, 1.096, 9.168], [7.309, 9.706, 3.33], [2.5, 3.987, 6.881], [0.382, 6.925, 4.777], [2.49, 5.042, 3.238], [1.948, 2.292, 3.954], [4.564, 6.157, 4.536], [3.11, 7.713, 2.474], [11.28, 9.413, 3.485], [3.104, 7.941, 10.969]], "Ta": [[8.025, 2.078, 9.195], [6.012, 5.153, 5.216]], "Ti": [[0.512, 6.813, 6.544], [8.815, 3.52, 1.009], [7.488, 10.292, 9.981], [10.213, 3.861, 6.398], [10.191, 4.321, 9.708]], "Zr": [[5.184, 11.153, 0.746], [0.973, 1.433, 5.395], [1.72, 2.776, 8.386], [11.095, 10.053, 5.314]]}}, "run_times": ["melt and quench on the learned potential PET-MAD-S 1.6 (with VASP's single points, to correct its pressure), 6 runs (99 to 103 atoms): 6,114 to 13,229 s each on 4 vCPUs (AMD EPYC).", "r²SCAN+rVV10 relaxation in VASP, 6 runs (99 to 103 atoms): 1,186 to 2,843 s each on 16 vCPUs (AMD EPYC, Intel Xeon).", "r²SCAN response to a field in VASP, 4 runs (100 to 103 atoms): 2,742 to 3,457 s each on 16 vCPUs (AMD EPYC, Intel Xeon).", "r²SCAN response to a field in VASP (again, by damped steps, as the Born charges had missed their sum rule), 4 runs (100 to 103 atoms): 4,131 to 6,083 s each on 16 vCPUs (AMD EPYC).", "r²SCAN+rVV10 force constants in VASP, 4 runs (100 to 103 atoms): 1,392 to 3,036 s each on 16 vCPUs (AMD EPYC).", "r²SCAN+rVV10 elastic constants in VASP, 6 runs (99 to 103 atoms): 2,079 to 5,967 s each on 16 vCPUs (AMD EPYC, Intel Xeon).", "HSE06 levels in VASP, 4 runs (100 to 103 atoms): 344 to 535 s each on 16 vCPUs (AMD EPYC, Intel Xeon).", "r²SCAN optical spectrum in VASP, 4 runs (100 to 103 atoms): 989 to 1,401 s each on 16 vCPUs (AMD EPYC, Intel Xeon)."]}